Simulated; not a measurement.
{"formula": "Li2PbO3", "space_group": "C2/c", "property": "band gap", "method": {"name": "HSE06, without phonons or spin–orbit coupling, but for the values that name the coupling", "program": "dft", "known_error": "In our tests on 150 semiconductors to which it gave 1 to 4 eV, HSE06 missed the measured gap by 0.3 eV on average, and was up to about 1 eV too narrow in ionic ones."}, "notes": ["The change that spin–orbit coupling makes to the gap is from HSE06 made self-consistent with it.", "Coordinates of k are in the reciprocal axes of the conventional cell."], "caution": "The crystal's structure or ground state is in some doubt; see the notes after the results.", "structure": {"cell": {"a": 5.398, "b": 9.28, "c": 5.464, "beta": 110.57}, "sites": [["Li", "4e", 0, 0.2425, 0.25], ["Li", "4e", 0, 0.9194, 0.25], ["Pb", "4e", 0, 0.5895, 0.25], ["O", "4c", 0.25, 0.25, 0], ["O", "8f", 0.2427, 0.4205, 0.5098]], "relaxed_in": "r²SCAN", "starting_structure": "a calculated one from the Materials Project"}, "values": {"band_gap_eV": 2.29, "gap_type": "indirect", "valence_top_at": "zone-boundary point k = (0, 1, 0)", "conduction_bottom_at": "Γ", "least_direct_gap_eV": 2.48, "least_direct_gap_at": "Γ", "band_gap_with_spin_orbit_eV": 2.28, "least_direct_gap_with_spin_orbit_eV": 2.48}, "ground_state": {"method": "r²SCAN", "program": "dft", "energy_above_hull_meV_per_atom": 0, "band_gap_eV": 1.59, "band_gap_with_spin_orbit_eV": 1.58, "magnetic_order": "none"}, "notes_on_the_results": {"notes": ["The remaining notes are on the crystal's structure and ground state.", "Learned potentials relaxed some other structures of this formula and put them higher, and DFT didn't calculate them, so one may still be lower."]}, "run_times": {"this_property": ["HSE06 single point with band energies, 2 runs (12 atoms): 8 s (3×3×3 k-mesh, bands at 1 k-point) and 23 s (84 k-points, bands at 6 k-points) on 16 vCPUs (AMD EPYC).", "HSE06+SOC single point with band energies (12 atoms, 3×3×3 k-mesh, bands at 1 k-point): 41 s on 16 vCPUs (AMD EPYC).", "Together these used 19 vCPU-minutes."]}}